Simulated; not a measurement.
{"what": "the Hf 4f XPS line, atom by atom", "series": ["the Hf 4f line in this stack, by the atom's bonds and depth, with typical atoms of the commonest and the most unlike bondings", "the core lines of amorphous HfO₂ on amorphous Al₂O₃ and of stacks made from the same glass, by the share of Zr among Hf and Zr"], "stack": "amorphous HfO₂ on amorphous Al₂O₃", "model": "The clean cell has 250 atoms and is 11.0 × 11.0 Å in the plane. It repeats 12 Å of amorphous HfO₂ and 11 Å of amorphous Al₂O₃, with no vacuum. The periodic stack has 12 Å of amorphous HfO₂ and 11 Å of amorphous Al₂O₃, with two abrupt interfaces and no hydrogen. Both glasses were melted and quenched together, with walls to keep their cations from mixing, on the learned potential NEP89, and then annealed on the learned potential PET-MAD, while a restraint kept the layers from polarising along the normal. This one was chosen from 8 that r²SCAN relaxed, by their energies, gaps, built-in fields and odd coordinations. r²SCAN aged it by keeping whichever of 210 local disturbances lowered it, and relaxed its atoms and its period at a fixed area. It is one model of many possible local structures.", "method": "XPS binding energies by ΔSCF in VASP 6.6.1, with plane waves to 420 eV and PAW potentials, in the screened hybrid HSE06, the meta-GGA r²SCAN and the GGA PBEsol, each self-consistent. A binding energy is the total energy with one core electron taken from one atom, less the ground state's, with the atoms held. The valence electrons relax about the hole. The hole is spherical and has no spin, and the other core electrons are frozen, so there are no multiplets, spin–orbit splittings, satellites or widths. The structures were relaxed beforehand in our DFT code's HSE06. The runs have the one k-point (¼, ¼, ¼). The electron leaves the cell, and the hole's periodic images are removed by this study's own solution of Komsa and Pasquarello's model, with the layers' calculated optical permittivities. That leaves a lone hole at its nearest interface, with the thick layer on each side going on for ever, and with any layer of under 8.5 Å between them as it is. No layer has free carriers. The PAW files are Al_GW, Hf_sv_GW and O. VASP's warning from BRMIX comes once, as a charged cell's run starts from neutral atoms' densities, and is harmless there. Where mixing didn't settle, a run went on by direct minimisation, and any error from FEXCP is that first try's.", "known_errors": "Against measurements, this study's HSE06 values (r²SCAN's at metals) were off on average by 0.32 eV (28.4%) in 55 shifts of atoms at interfaces or defects (with the right sign in 50 of the 51 of 0.3 eV or more), 0.33 eV (12.1%) in 16 shifts between layers (with the right sign in 16 of the 16 of 0.3 eV or more) and 0.42 eV (42% of a typical shift of 1 eV) in 38 lines counted from another element's or from a metal's Fermi level. Our marks are 25% with nine right signs in ten for each of the first two groups, and 0.5 eV for the third. By those, the first misses. Without GeO₂'s values, whose miss led us to change Ge's PAW file, the first group was 0.29 eV (26.6%) off, and the first misses. 49 more measured values have no calculated one. A measured peak's assignment to a bonding is itself often inferred, and some were measured on another shell, as Ga's and Ge's 3d. As a test of the frozen core, HSE06's shifts between gas molecules were set against all-electron ΔSCF in PySCF: Hf 4f was, on average over 3 shifts, 0.29 eV (21%) too large. In r²SCAN, a cell of twice the area moved six shifts in three clean stacks by up to 0.04 eV (4% of a shift of 1 eV), and a 4 × 4 mesh of k-points by up to 0.01. A shift between two layers includes this model's interface dipole. Its error can only be judged from the band offsets, which have the functional's own error too. In our DFT code's HSE06 its barrier for electrons from amorphous HfO₂ into amorphous Al₂O₃, as a mean over its interfaces, is 0.35 eV (126%) under the difference of their measured barriers on Si, and has the opposite sign, so which side's band edge is the higher is probably wrong here.", "conventions": "A shift is positive where the binding energy is higher, and counts from a layer's mean line in the clean stack: Hf 4f from that of the amorphous HfO₂. A mean line is that of the layer's regular inner atoms, with their mean initial state and the mean screening of up to three of them. A shift's initial-state part is that of the core's Kohn–Sham level in the ground state, and its final-state part is the rest, which comes from how the hole is screened. Where both layers have an element, each atom's shift counts from the layer in which it lies. No shift between the two layers is given, since this model's interface dipole is probably far from a real stack's. Each binding energy is calculated as a difference from the same line in a gas. A shift uses no measured value. The valence edge of amorphous HfO₂ is its bulk's, at the layer's middle in the clean stack, in each functional's own bands, and a crystal's includes spin–orbit coupling. Its distance from this cell's last filled level is our DFT code's, with r²SCAN's for PBEsol. A measurement from the Fermi level is higher by that level's height over the edge. An IAO charge is an atom's charge in our DFT code's intrinsic atomic orbitals, in HSE06, without the hole. Atoms keep their numbers in the clean stack. A depth counts from the plane that divides two layers, which an interface's own atoms can lie on either side of. Interface 1 is amorphous HfO₂ under amorphous Al₂O₃. Interface 2 is amorphous HfO₂ over amorphous Al₂O₃.", "mean_lines": [{"line": "Hf 4f", "layer": "amorphous HfO₂", "inner_atoms": 21, "of_which_a_hole_counts_in_the_mean": 3, "shift_eV": "the zero", "Hf 4f binding energy from the valence edge of amorphous HfO₂, less that of gaseous HfF₄ from the vacuum, eV": {"HSE06": -11.55, "r²SCAN": -10.76, "PBEsol": -10.48}, "standard_deviation_of_their_initial_state_shifts_in_PBEsol_eV": 0.24, "slope_of_the_layer's_initial_state_shifts_along_z_in_PBEsol_eV_per_nm": 0.04, "part of the line that is screening by the other layers, in the continuum model, eV": 0.04}], "atoms_with_a_hole": [{"atom": "Hf26", "place": "5.9 Å into the amorphous HfO₂ from interface 1", "bonds_angstrom": {"O111": 1.928, "O246": 2.037, "O56": 2.038, "O104": 2.128, "O249": 2.203, "O54": 2.233}, "iao_charge": 1.54, "Hf 4f shift, eV": {"HSE06": -0.33, "r²SCAN": -0.31, "PBEsol": -0.29}, "parts_of_PBEsol's_shift_eV": {"initial_state": -0.36, "final_state": 0.07}}, {"atom": "Hf33", "place": "5.8 Å into the amorphous HfO₂ from interface 1", "bonds_angstrom": {"O246": 2.064, "O58": 2.085, "O59": 2.145, "O97": 2.151, "O215": 2.173, "O77": 2.272, "O70": 2.275}, "iao_charge": 1.6, "Hf 4f shift, eV": {"HSE06": 0.11, "r²SCAN": 0.12, "PBEsol": 0.13}, "parts_of_PBEsol's_shift_eV": {"initial_state": 0.14, "final_state": -0.01}}, {"atom": "Hf31", "place": "4.9 Å into the amorphous HfO₂ from interface 1", "bonds_angstrom": {"O58": 2.016, "O179": 2.025, "O51": 2.05, "O215": 2.121, "O216": 2.127, "O89": 2.269, "O99": 2.597}, "iao_charge": 1.54, "Hf 4f shift, eV": {"HSE06": -0.21, "r²SCAN": -0.2, "PBEsol": -0.18}, "parts_of_PBEsol's_shift_eV": {"initial_state": -0.2, "final_state": 0.02}}, {"atom": "Hf9", "place": "4.3 Å into the amorphous HfO₂ from interface 1", "bonds_angstrom": {"O106": 1.942, "O52": 1.944, "O250": 1.998, "O54": 2.062, "O72": 2.134}, "iao_charge": 1.53, "Hf 4f shift, eV": {"HSE06": 0.0, "r²SCAN": -0.01, "PBEsol": 0.01}, "parts_of_PBEsol's_shift_eV": {"initial_state": -0.08, "final_state": 0.09}}, {"atom": "Hf27", "place": "2.3 Å into the amorphous HfO₂ from interface 1", "bonds_angstrom": {"O215": 2.034, "O53": 2.093, "O103": 2.095, "O110": 2.189, "O117": 2.219, "O93": 2.321, "O192": 2.39, "O44": 2.763}, "iao_charge": 1.6, "Hf 4f shift, eV": {"HSE06": 0.42, "r²SCAN": 0.41, "PBEsol": 0.38}, "parts_of_PBEsol's_shift_eV": {"initial_state": 0.4, "final_state": -0.02}}, {"atom": "Hf22", "place": "1.0 Å into the amorphous HfO₂ from interface 1", "bonds_angstrom": {"O117": 1.959, "O64": 2.018, "O244": 2.026, "O41": 2.043, "O82": 2.092}, "iao_charge": 1.63, "Hf 4f shift, eV": {"HSE06": 0.22, "r²SCAN": 0.21, "PBEsol": 0.22}, "parts_of_PBEsol's_shift_eV": {"initial_state": 0.01, "final_state": 0.21}}, {"atom": "Hf39", "place": "0.6 Å into the amorphous HfO₂ from interface 1", "bonds_angstrom": {"O74": 2.027, "O197": 2.069, "O94": 2.084, "O192": 2.088, "O110": 2.193, "O83": 2.279, "O178": 2.404}, "iao_charge": 1.58, "Hf 4f shift, eV": {"HSE06": 0.16, "r²SCAN": 0.16, "PBEsol": 0.14}, "parts_of_PBEsol's_shift_eV": {"initial_state": 0.06, "final_state": 0.08}}, {"atom": "Hf38", "place": "0.3 Å into the amorphous HfO₂ from interface 2", "bonds_angstrom": {"O202": 1.994, "O219": 2.06, "O214": 2.072, "O86": 2.137, "O189": 2.202, "O120": 2.379, "O46": 2.624}, "iao_charge": 1.6, "Hf 4f shift, eV": {"HSE06": 0.63, "r²SCAN": 0.61, "PBEsol": 0.56}, "parts_of_PBEsol's_shift_eV": {"initial_state": 0.46, "final_state": 0.1}}, {"atom": "Hf35", "place": "2.2 Å into the amorphous HfO₂ from interface 2", "bonds_angstrom": {"O222": 1.914, "O199": 2.068, "O229": 2.081, "O198": 2.103, "O91": 2.243, "O62": 2.273}, "iao_charge": 1.58, "Hf 4f shift, eV": {"HSE06": -0.05, "r²SCAN": -0.04, "PBEsol": -0.04}, "parts_of_PBEsol's_shift_eV": {"initial_state": -0.16, "final_state": 0.12}}, {"atom": "Hf7", "place": "3.4 Å into the amorphous HfO₂ from interface 2", "bonds_angstrom": {"O102": 2.042, "O84": 2.045, "O249": 2.05, "O207": 2.144, "O193": 2.181, "O109": 2.247, "O114": 2.613}, "iao_charge": 1.53, "Hf 4f shift, eV": {"HSE06": 0.28, "r²SCAN": 0.27, "PBEsol": 0.23}, "parts_of_PBEsol's_shift_eV": {"initial_state": 0.22, "final_state": 0.01}}, {"atom": "Hf21", "place": "5.1 Å into the amorphous HfO₂ from interface 2", "bonds_angstrom": {"O234": 1.993, "O43": 2.078, "O84": 2.107, "O229": 2.144, "O114": 2.156, "O99": 2.246}, "iao_charge": 1.54, "Hf 4f shift, eV": {"HSE06": 0.22, "r²SCAN": 0.21, "PBEsol": 0.19}, "parts_of_PBEsol's_shift_eV": {"initial_state": 0.2, "final_state": -0.01}}], "agreement_of_the_functionals_on_those_shifts": {"margin": 0.1, "all methods": {"on_each_atom's_sign": {"agree": 9, "disagree": 0, "too_close_to_tell": 2}, "on_each_pair's_order": {"agree": 44, "disagree": 0, "too_close_to_tell": 11}}, "r²SCAN against HSE06": {"on_each_atom's_sign": {"agree": 9, "disagree": 0, "too_close_to_tell": 2}, "on_each_pair's_order": {"agree": 46, "disagree": 0, "too_close_to_tell": 9}, "mean_difference": -0.00182, "mean_absolute_difference_as_percent_of_the_mean_size": 4.6, "mean_absolute_difference_in_changes_between_atoms_as_percent_of_their_mean_size": 4.4}, "PBEsol against HSE06": {"on_each_atom's_sign": {"agree": 9, "disagree": 0, "too_close_to_tell": 2}, "on_each_pair's_order": {"agree": 44, "disagree": 0, "too_close_to_tell": 11}, "mean_difference": -0.00909, "mean_absolute_difference_as_percent_of_the_mean_size": 12.2, "mean_absolute_difference_in_changes_between_atoms_as_percent_of_their_mean_size": 13.1}}, "PBEsol's initial-state shifts of all the Hf atoms, with no hole": [{"layer": "amorphous HfO₂", "bonded_to": "five O", "atoms": 3, "mean_eV": -0.08, "range_eV": [-0.16, 0.01]}, {"layer": "amorphous HfO₂", "bonded_to": "six O", "atoms": 14, "mean_eV": -0.04, "range_eV": [-0.37, 0.2]}, {"layer": "amorphous HfO₂", "bonded_to": "seven O", "atoms": 22, "mean_eV": 0.18, "range_eV": [-0.38, 0.96]}, {"layer": "amorphous HfO₂", "bonded_to": "eight O", "atoms": 1, "mean_eV": 0.4}], "median minutes for one hole on 32 CPUs, with each functional starting from the last one's orbitals": {"PBEsol": 4.5, "r²SCAN": 4.0, "HSE06": 28.2}, "run_times": ["single points of the ground state in VASP, in PBEsol, then r²SCAN, then HSE06 (250 atoms): 2,597 s on 32 vCPUs (Intel Xeon).", "single points with a core hole in VASP, in PBEsol, then r²SCAN, then HSE06, 11 runs (250 atoms): 1,719 to 3,053 s each on 32 vCPUs (AMD EPYC, Intel Xeon)."]}